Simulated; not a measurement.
{"formula": "La6Ni6P17", "space_group": "I-43m", "property": "surface energy and work function", "of": {"face": "(1 1 0)", "terminations": ["2 Ni, with P at 0.50 Å beneath it as cut", "P, with P at 0.23 Å and 2 P at 0.45 Å beneath it as cut"]}, "method": {"name": "r²SCAN on a slab", "program": "dft"}, "notes": ["The slab's two sides differ, so its energy and stress are their means, and any pair of numbers is in the order of the terminations.", "The slab is bare and stoichiometric. A learned potential (PET-OMat) chose its cut and starting positions, from which r²SCAN relaxed it, with its middle held."], "caution": "Some of these results are doubtful; see the notes after them.", "structure": {"cell": {"a": 10.195}, "sites": [["La", "12e", 0.2896, 0, 0], ["Ni", "12d", 0.25, 0.5, 0], ["P", "2a", 0, 0, 0], ["P", "8c", 0.2151, 0.2151, 0.2151], ["P", "24g", 0.1992, 0.1992, 0.4327]], "relaxed_in": "r²SCAN", "starting_structure": "a calculated one from the Materials Project", "slab": {"atoms": 58, "thickness_A": 14.4, "surface_cell": {"a": 8.83, "b": 8.83, "gamma": 109.5}}}, "values": {"mean_surface_energy_J_per_m2": null, "work_function_eV": null}, "ground_state": {"method": "r²SCAN", "program": "dft", "energy_above_hull_meV_per_atom": 0, "magnetic_order": "none"}, "notes_on_the_results": {"notes": ["More than 3.5 Å below the face, neighbouring atoms move 1.0 Å against each other as the slab relaxes, so it may no longer be a piece of this crystal. So its figures are unreliable, and none is given as a value.", "The cut breaks 10.9 La–Ni (3.33 Å), 10.9 La–P (3.14 to 3.22 Å), 5.4 Ni–P (2.21 Å) and 5.4 P–P (2.23 Å) bonds per nm², for the two new faces together."], "on_the_method": {"known_error": "None applies, since it gives no value."}}, "run_times": {"this_property": ["The learned potential PET-OMat, first guess at the structure, which DFT may not use (29 atoms): 8 s on 4 vCPUs (AMD EPYC).", "The learned potential PET-OMat, screening and relaxations of candidate slabs, 4 runs: from 50 s (at most 112 atoms, 1 face) to 3.1 min (at most 200 atoms, 5 faces) on 16 vCPUs, summing to 6.1 min.", "r²SCAN relaxation in a fixed cell, 5 runs (cell with vacuum): from 1.7 min (58 atoms, 16 k-points, 6 steps) to 11 min (87 atoms, 15 k-points, 11 steps) on 16 vCPUs (Intel Xeon), summing to 28 min.", "r²SCAN single point, 8 runs: from 1.7 min (58 atoms, 36 k-points, cell with vacuum) to 6.1 min (87 atoms, 28 k-points, cell with vacuum) on 16 vCPUs (Intel Xeon), summing to 25 min.", "Together these used 16 vCPU-hours.", "These runs were for 5 cuts of its faces together."]}}